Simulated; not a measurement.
{"formula": "K3SnAs3", "space_group": "Cm", "property": "optical response and colour of a metal", "method": {"name": "r²SCAN+rVV10", "program": "dft", "known_error": "In our tests on 21 metals, its reflectance near 633 nm missed the measured one by 4 percentage points in the median, but by 19 to 28 in copper, TiN and AuAl₂, and in an earlier test by 38 in VN."}, "notes": ["The spectrum is that of independent particles, without local fields or spin–orbit coupling. The free electrons' damping isn't calculated, but taken as 0.1 eV. The transitions between bands are smeared by 0.1 eV, and their lifetimes, which would smooth peaks and dips, are left out.", "A reflectance is a flat surface's at normal incidence, and the colour is that of its mirror reflection in daylight. They and ε are means over polarisations. The film is free-standing and has that mean ε, and the sunlight is AM1.5G. The sphere is far smaller than the wavelength, and a value for a range is a mean over photon energy."], "caution": "Some of these results are doubtful; see the notes after them.", "values": {"unscreened_plasma_energy_of_free_electrons_eV": null, "polarisation_of_plasmon_and_onset": "none, as they are those of the mean ε", "lowest_plasmon_eV": null, "interband_onset_eV": null, "reflectance_percent": {"450 nm": 33, "550 nm": 30, "633 nm": 27, "650 nm": 26}, "permittivity_at_633_nm": {"ε1": 9.3, "ε2": 2.9}, "interband_ε2": {"0.5 eV": 5.8, "0.75 eV": 1.9, "1 eV": 1.4, "1.25 eV": 0.94, "1.5 eV": 1.4, "2 eV": 2.8, "3 eV": 9.1, "5 eV": 7.9}, "colour_CIELAB": {"L*": 61, "a*": -2, "b*": -5, "C*": 6}, "sunlight_absorbed_by_an_opaque_piece_percent": 74, "daylight_through_a_10_nm_film_percent": 57, "width_of_hyperbolic_range_eV": 0.0, "absorption_of_a_small_sphere_in_water_um2_per_um3": {"400 to 700 nm": 6.9, "700 to 1350 nm": 1.6}, "mean_interband_ε2_from_800_to_2500_nm": 1.8}, "structure": {"cell": {"a": 16.722, "b": 3.947, "c": 6.599, "beta": 96.52}, "sites": [["K", "2a", 0, 0, 0], ["K", "2a", 0.2893, 0, 0.7563], ["K", "2a", 0.5808, 0, 0.5071], ["Sn", "2a", 0.3728, 0, 0.2609], ["As", "2a", 0.2075, 0, 0.2534], ["As", "2a", 0.6653, 0, 0.0265], ["As", "2a", 0.9149, 0, 0.5202]], "relaxed_in": "r²SCAN+rVV10", "starting_structure": "a calculated one, made by putting other elements into a structure from the Materials Project or the Crystallography Open Database and relaxing it with the learned potential PET-OMat"}, "ground_state": {"method": "r²SCAN+rVV10", "program": "dft", "energy_above_hull_meV_per_atom": 56, "magnetic_order": "none"}, "notes_on_the_results": {"notes": ["In this method it is a semimetal, whose few free carriers depend on how the Fermi level is smeared. Their plasma energy comes out about 1.1 eV (1.5 along b, 0.8 at 29° from c and 0.7 at 36° from a), which is too rough to count as a value, and the plasmon gets none either.", "Up to 8 eV, the mean ε₂ of the transitions between bands has local peaks of 13 at 3.4 eV and 8.4 at 5.3 eV. It is already over 1 at 0.3 eV, the lowest energy that is looked at, so no onset is given.", "At 633 nm, by axis, ε is 6.0 + 1.7i at 23° from c, 10 + 4.7i at 30° from a and 12 + 2.2i along b. Depending on the polarisation, the reflectance runs from 19 to 30%, a contrast of 11 points.", "Between 0.5 and 5 eV, a small sphere of it in water absorbs with its most prominent peak at 0.61 eV, where its cross-section for each volume is 5.3 μm² per μm³ and ε is −1.3 + 6.4i for the polarisation that absorbs most. By 5 eV that cross-section has risen further, to 55. The sphere's plasmon needs ε₁ near −3.5 and a small ε₂.", "From 3.44 eV to 5.64 eV, ε₁ is negative for one polarisation and positive for another, and that is the widest of several such stretches. But to count as hyperbolic it has to be larger in size than ε₂ in both, and no such range is 0.05 eV wide. Within that stretch it comes nearest at 5.04 eV, where ε is −3.5 + 5.2i along b and 6.4 + 8.4i at 30° from c."]}, "run_times": {"this_property": ["r²SCAN+rVV10 single point with independent-particle optics (7 atoms, 288 k-points, 144-point k-mesh for the optics, 103 bands, k·p interpolation between the k-points): 32 s on 16 vCPUs (Intel Xeon)."]}}